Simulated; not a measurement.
{"property": "hyperfine couplings of a paramagnetic defect, as ESR and ENDOR would see them", "host": "β-Ga₂O₃", "formula": "Ga2O3", "defect": "Hf on a site of Ga next to Mg on a site of Ga", "symbol": "Hf_Ga–Mg_Ga", "charge": 1, "spin_S": "1/2", "lies_on": "site 2 of Ga's 2 kinds (6 O at a mean 2.00 Å in the crystal) and site 2 of Ga's 2 kinds (6 O at a mean 2.00 Å in the crystal)", "method": "Every coupling is calculated by DFT, and not measured, in the plane-wave PAW program VASP 6.6.1 (a patched build), with the tensors as in Szász, Hornos, Marsman and Gali (Phys. Rev. B 88, 075202). Each is under its method's name: the screened hybrid HSE06; DD-PBE0, an unscreened hybrid with a share of 1/ε∞ = 0.265 of exact exchange (with ε∞ from r²SCAN in our DFT code); the meta-GGA r²SCAN; or the GGA PBEsol. With less exact exchange a trapped carrier tends to spread further. The cell has 170 sites, on r²SCAN's lattice from our DFT code, with the Γ point alone, a cutoff of 405 eV and the PAW files Ga_d_GW, Hf_sv, Mg_pv and O. The starting structure and the spin came from an earlier search over sites, shapes and spins, in r²SCAN and HSE06 in our DFT code. HSE06 relaxed it at that spin, aiming at forces under 0.05 eV/Å. Each method was then made self-consistent at that one structure and spin, from HSE06's orbitals. The contact term includes VASP's perturbative term for the core's polarisation at O, which VASP finds with a GGA's potential in every method. It leaves out the frozen core's polarisation at Ga, Hf and Mg. No quadrupole coupling is given for Hf, as the field gradient there depends too much on the PAW file or on spin–orbit coupling. The calculation is scalar-relativistic, with no spin–orbit coupling, and so has no g shift and no orbital term. It has no vibrations either. Nuclear spins, moments and abundances are from EasySpin's table, after Stone (IAEA INDC(NDS)-0658 and 0650).", "lab_check": "For nuclei other than transition-metal guests' own, the method passed its check against 73 measured couplings of 45 centres: HSE06's median error in a coupling's size was 7%, with 65 within 30%. DD-PBE0's was 7%, r²SCAN's 10% and PBEsol's 19%. HSE06's median error in 16 measured quadrupole couplings' sizes was 8%, and 58 of 71 centres had the point group of their source's model. Signs weren't checked, and many of the measured values were read from abstracts or from others' tables. Another 8 measured centres have no finished calculation.", "known_error": "In tests in HSE06 on a few centres, the largest coupling of the atom with the most spin changed by up to 7% in a cell twice as large (5 centres, in SiC, AlN, Si₃N₄ and HfO₂), by up to 3% with a higher cutoff and finer grids (9 centres), and by under 1% when relaxed further (10). In the first two of those tests, weaker couplings changed by up to 11% and 6%. All of those were at the Γ point. For five more centres in smaller cells of InGaZnO₄, In₂O₃ and ZnO, three of them at a mean-value point, the higher cutoff and finer grids changed none by over 4%. In narrower gaps the spin reaches further, and the errors are larger: for Se⁺ in Si, in PBEsol, 512 sites on a mesh changed the nearest Si's coupling by about 20%, and a weaker one by over a factor of two. Each PAW file was tested on a few small radicals or free ions, against all-electron X2C in PySCF in the same functional, with the coupling's operator by our own code. Each isotope below has VASP's error in a for the worst test with s-like spin, and for the worst with pure p or d spin, whose a comes from polarisation alone, where there was such a test. Those errors are percentages of the all-electron HSE06 value, and a positive one lies on the side away from zero. With p or d spin, much of r²SCAN's and PBEsol's difference from HSE06 in a is this error in the core's treatment, so b and the atoms' spins compare the functionals more fairly. The field gradients weren't tested in that way. Quadrupole couplings of B, Zn, Ga, Ge and In may be somewhat off. Searching 61 defects again, with three times the random moves, found a lower state at 7 of their 183 stable charges (4%).", "definitions": "Couplings are for H = S·A·I, with the state's whole spin S, and include the sign of the isotope's magnetic moment. The isotropic part a is the contact term. The axial part b is half of the dipolar principal value of largest size, so an axial tensor has a + 2b along its axis and a − b across it. At g = 2, 28.0 MHz splits a line by 1 mT. Vzz is the electric field gradient's principal value of largest size, and η is |Vxx − Vyy|/|Vzz|. In the methods other than HSE06, b and Vzz are from the principal values whose axes lie nearest to HSE06's. An atom's spin is the net spin, in electrons, of all the space that is nearer to it than to any other atom, so a vacancy's is shared among its neighbours. The parts by angular momentum are those within its PAW sphere, which misses much of a diffuse orbital and can take in some of a neighbour's. Places are in Å from the defect's middle. They and the axes are in the Cartesian frame of the primitive cell below. A small v is a vacancy.", "structure_in_HSE06": {"in_words": "One Hf lies on a 6-fold site of Ga, with 6 O at 1.97 to 2.18 Å. One Mg lies on a 6-fold site of Ga, with 6 O at 1.98 to 2.12 Å. Those two atoms are 3.04 Å apart.", "atoms_as_element_x_y_z_spin": ["Hf 0.01 1.52 -0.07 0.00", "Mg -0.01 -1.52 0.07 0.00", "O 0.39 0.00 -1.27 0.00", "O -1.93 -1.51 -0.41 0.03", "O 0.35 3.14 -1.23 0.00", "O -2.00 1.53 -0.39 0.00", "O 1.95 -1.52 0.70 0.01", "O -0.14 -3.12 1.40 0.00", "O -0.13 0.06 1.45 0.00", "O 1.98 1.55 0.66 0.00", "O 0.31 -3.12 -1.28 0.87", "O -0.15 3.10 1.41 0.00"]}, "spin_on_all_atoms_by_element": {"HSE06": {"Ga": -0.01, "Hf": 0.0, "Mg": 0.0, "O": 1.02}, "DD-PBE0": {"Ga": -0.01, "Hf": 0.0, "Mg": 0.0, "O": 1.02}, "r²SCAN": {"Ga": -0.02, "Hf": 0.0, "Mg": 0.0, "O": 1.02}, "PBEsol": {"Ga": -0.01, "Hf": 0.0, "Mg": 0.0, "O": 1.02}}, "isotopes": {"²⁵Mg": {"I": "5/2", "γ/2π_MHz/T": -2.608, "Q_barn": 0.199, "natural_abundance_percent": 10.0, "tests_on_radicals": {"with s-like spin": {"all_electron_a_in_HSE06_MHz": -177, "VASP's_error_percent": {"HSE06": 0, "r²SCAN": -6, "PBEsol": 0}}, "VASP's_error_in_b_in_HSE06_percent": 1}}, "¹⁷⁷Hf": {"I": "7/2", "γ/2π_MHz/T": 1.728, "Q_barn": 3.37, "natural_abundance_percent": 18.6, "tests_on_radicals": {"with pure d spin": "none", "with s-like spin": {"all_electron_a_in_HSE06_MHz": 511, "VASP's_error_percent": {"HSE06": 10, "r²SCAN": 10, "PBEsol": 12}}, "VASP's_error_in_b_in_HSE06_percent": -7}}, "¹⁷O": {"I": "5/2", "γ/2π_MHz/T": -5.774, "Q_barn": -0.0256, "natural_abundance_percent": 0.038, "tests_on_radicals": {"with s-like spin": {"all_electron_a_in_HSE06_MHz": -275, "VASP's_error_percent": {"HSE06": 3, "r²SCAN": 15, "PBEsol": 6}}, "with pure p spin": {"all_electron_a_in_HSE06_MHz": -58.8, "VASP's_error_percent": {"HSE06": 5, "r²SCAN": 69, "PBEsol": 19}}, "VASP's_error_in_b_in_HSE06_percent": 2}}, "⁶⁹Ga": {"I": "3/2", "γ/2π_MHz/T": 10.248, "Q_barn": 0.171, "natural_abundance_percent": 60.108, "tests_on_radicals": {"with s-like spin": {"all_electron_a_in_HSE06_MHz": 1783, "VASP's_error_percent": {"HSE06": -1, "r²SCAN": -3, "PBEsol": 0}}, "with pure p spin": {"all_electron_a_in_HSE06_MHz": -310, "VASP's_error_percent": {"HSE06": 22, "r²SCAN": 31, "PBEsol": 5}}, "VASP's_error_in_b_in_HSE06_percent": -2}}}, "about_the_shells": "No symmetry was imposed on the runs. The approximate point group has those of the crystal's operations that keep the nearby atoms within 0.07 Å (0.2 Å in a flexible network, if its bonds match), and the main spins and their couplings within 15%, in HSE06 or on a mesh if one was run. Spins and tensors are averaged over it, since the supercell and its k-point often have less symmetry than the defect. Where they split like nuclei by more than that, the group found is too low. A shell is the nuclei of one element that lie about as far from the defect's middle and whose principal values match within about 5% of the largest, by symmetry or by chance. Its values are their mean, and its place, neighbours and axis are those of one of them. Only the defect's own atoms, those with the most spin and the most strongly coupled are given, and none that lies nearly as close to the defect's image in the next cell. The values are for one frozen structure, whose spin can be gathered on fewer atoms than ESR finds. A real centre that hops or tunnels between like distortions shows their average, and one on another of the host's sites may differ.", "approximate_point_group": "C1", "shells": [{"nucleus": "²⁵Mg", "count": 1, "role": "the defect's own", "place_Å": "-0.01 -1.52 0.07", "from_the_nearest_atom_with_the_most_spin_Å": 2.12, "neighbours": "6 O at 1.98 to 2.12 Å", "spin_on_each_atom": {"HSE06": -0.004, "DD-PBE0": -0.003, "r²SCAN": -0.004, "PBEsol": -0.003}, "spin_in_its_sphere_in_HSE06": {"s": -0.001, "p": -0.001}, "isotropic_a_MHz": {"HSE06": 2.11, "DD-PBE0": 2.08, "r²SCAN": 2.12, "PBEsol": 1.88}, "axial_b_MHz": {"HSE06": -0.29, "DD-PBE0": -0.3, "r²SCAN": -0.2, "PBEsol": -0.15}, "principal_values_in_HSE06_MHz": [2.41, 2.4, 1.53], "axis_of_b_in_HSE06": "-0.13 0.78 0.61", "quadrupole_coupling_eQVzz/h_MHz": {"HSE06": 7.06, "DD-PBE0": 7.09, "r²SCAN": 6.12, "PBEsol": 4.61}, "η_in_HSE06": 0.96}, {"nucleus": "¹⁷⁷Hf", "count": 1, "role": "the defect's own", "place_Å": "0.01 1.52 -0.07", "from_the_nearest_atom_with_the_most_spin_Å": 4.8, "neighbours": "6 O at 1.97 to 2.18 Å", "spin_on_each_atom": {"HSE06": 0.0, "DD-PBE0": 0.0, "r²SCAN": 0.0, "PBEsol": 0.0}, "isotropic_a_MHz": {"HSE06": -0.08, "DD-PBE0": -0.07, "r²SCAN": -0.24, "PBEsol": -0.39}, "axial_b_MHz": {"HSE06": 0.02, "DD-PBE0": 0.02, "r²SCAN": 0.02, "PBEsol": 0.0}, "principal_values_in_HSE06_MHz": [-0.11, -0.1, -0.03]}, {"nucleus": "¹⁷O", "count": 1, "role": "the one with the most spin in HSE06", "place_Å": "0.31 -3.12 -1.28", "neighbours": "2 Ga at 1.92 to 2.09 Å and 1 Mg at 2.12 Å", "spin_on_each_atom": {"HSE06": 0.874, "DD-PBE0": 0.885, "r²SCAN": 0.725, "PBEsol": 0.527}, "spin_in_its_sphere_in_HSE06": {"s": 0.013, "p": 0.694}, "isotropic_a_MHz": {"HSE06": -52.6, "DD-PBE0": -54.1, "r²SCAN": -89.6, "PBEsol": -21.8}, "core's_part_of_a_in_HSE06_MHz": 110, "axial_b_MHz": {"HSE06": -129, "DD-PBE0": -131, "r²SCAN": -109, "PBEsol": -76.8}, "principal_values_in_HSE06_MHz": [-311, 77.7, 75.2], "axis_of_b_in_HSE06": "1.00 0.00 -0.08", "quadrupole_coupling_eQVzz/h_MHz": {"HSE06": -14.0, "DD-PBE0": -14.3, "r²SCAN": -10.9, "PBEsol": -6.35}, "η_in_HSE06": 0.42}, {"nucleus": "⁶⁹Ga", "count": 1, "place_Å": "-0.15 -3.05 -3.14", "from_the_nearest_atom_with_the_most_spin_Å": 1.92, "neighbours": "4 O at 1.81 to 1.92 Å", "spin_on_each_atom": {"HSE06": -0.005, "DD-PBE0": -0.005, "r²SCAN": -0.006, "PBEsol": -0.003}, "spin_in_its_sphere_in_HSE06": {"s": -0.004, "p": -0.01, "d": 0.005}, "isotropic_a_MHz": {"HSE06": -75.4, "DD-PBE0": -74.8, "r²SCAN": -75.2, "PBEsol": -56.8}, "axial_b_MHz": {"HSE06": 2.09, "DD-PBE0": 2.12, "r²SCAN": 1.84, "PBEsol": 1.79}, "principal_values_in_HSE06_MHz": [-79.0, -76.0, -71.2], "axis_of_b_in_HSE06": "-0.59 0.02 0.81", "quadrupole_coupling_eQVzz/h_MHz": {"HSE06": 34.2, "DD-PBE0": 34.6, "r²SCAN": 29.5, "PBEsol": 25.2}, "η_in_HSE06": 0.24}, {"nucleus": "⁶⁹Ga", "count": 1, "place_Å": "0.00 -4.65 0.11", "from_the_nearest_atom_with_the_most_spin_Å": 2.09, "neighbours": "6 O at 1.93 to 2.09 Å", "spin_on_each_atom": {"HSE06": -0.006, "DD-PBE0": -0.006, "r²SCAN": -0.006, "PBEsol": -0.005}, "spin_in_its_sphere_in_HSE06": {"s": -0.003, "p": -0.005}, "isotropic_a_MHz": {"HSE06": -41.4, "DD-PBE0": -40.7, "r²SCAN": -42.5, "PBEsol": -40.0}, "axial_b_MHz": {"HSE06": -0.36, "DD-PBE0": -0.34, "r²SCAN": -0.6, "PBEsol": -0.39}, "principal_values_in_HSE06_MHz": [-42.1, -41.3, -40.7], "quadrupole_coupling_eQVzz/h_MHz": {"HSE06": 18.7, "DD-PBE0": 19.0, "r²SCAN": 15.8, "PBEsol": 12.9}, "η_in_HSE06": 0.13}, {"nucleus": "¹⁷O", "count": 1, "place_Å": "-1.87 -4.53 -0.38", "from_the_nearest_atom_with_the_most_spin_Å": 2.75, "neighbours": "3 Ga at 1.85 to 1.93 Å", "spin_on_each_atom": {"HSE06": 0.033, "DD-PBE0": 0.031, "r²SCAN": 0.05, "PBEsol": 0.062}, "spin_in_its_sphere_in_HSE06": {"s": 0.001, "p": 0.03}, "isotropic_a_MHz": {"HSE06": -5.51, "DD-PBE0": -5.66, "r²SCAN": -7.06, "PBEsol": -3.84}, "core's_part_of_a_in_HSE06_MHz": 4.95, "axial_b_MHz": {"HSE06": -6.28, "DD-PBE0": -5.97, "r²SCAN": -8.8, "PBEsol": -10.1}, "principal_values_in_HSE06_MHz": [-18.1, 0.86, 0.68], "axis_of_b_in_HSE06": "0.71 0.42 -0.57", "quadrupole_coupling_eQVzz/h_MHz": {"HSE06": 6.64, "DD-PBE0": 6.66, "r²SCAN": 6.15, "PBEsol": 5.84}, "η_in_HSE06": 0.12}, {"nucleus": "¹⁷O", "count": 1, "place_Å": "-1.93 -1.51 -0.41", "from_the_nearest_atom_with_the_most_spin_Å": 2.89, "neighbours": "2 Ga at 1.81 to 1.82 Å and 1 Mg at 1.98 Å", "spin_on_each_atom": {"HSE06": 0.026, "DD-PBE0": 0.024, "r²SCAN": 0.056, "PBEsol": 0.085}, "spin_in_its_sphere_in_HSE06": {"s": 0.001, "p": 0.023}, "isotropic_a_MHz": {"HSE06": -4.66, "DD-PBE0": -4.68, "r²SCAN": -8.19, "PBEsol": -4.91}, "core's_part_of_a_in_HSE06_MHz": 3.82, "axial_b_MHz": {"HSE06": -4.85, "DD-PBE0": -4.5, "r²SCAN": -9.42, "PBEsol": -13.1}, "principal_values_in_HSE06_MHz": [-14.4, 0.28, 0.11], "axis_of_b_in_HSE06": "0.68 -0.42 -0.60", "quadrupole_coupling_eQVzz/h_MHz": {"HSE06": 5.66, "DD-PBE0": 5.67, "r²SCAN": 4.97, "PBEsol": 4.39}, "η_in_HSE06": 0.53}, {"nucleus": "¹⁷O", "count": 1, "place_Å": "2.75 -4.52 -2.40", "from_the_nearest_atom_with_the_most_spin_Å": 3.03, "neighbours": "3 Ga at 1.84 to 1.96 Å", "spin_on_each_atom": {"HSE06": 0.022, "DD-PBE0": 0.02, "r²SCAN": 0.043, "PBEsol": 0.057}, "spin_in_its_sphere_in_HSE06": {"s": 0.001, "p": 0.02}, "isotropic_a_MHz": {"HSE06": -4.19, "DD-PBE0": -4.13, "r²SCAN": -7.22, "PBEsol": -4.59}, "core's_part_of_a_in_HSE06_MHz": 3.34, "axial_b_MHz": {"HSE06": -4.24, "DD-PBE0": -3.94, "r²SCAN": -7.4, "PBEsol": -9.01}, "principal_values_in_HSE06_MHz": [-12.7, 0.11, -0.01], "axis_of_b_in_HSE06": "0.89 -0.36 -0.30", "quadrupole_coupling_eQVzz/h_MHz": {"HSE06": 4.7, "DD-PBE0": 4.72, "r²SCAN": 4.17, "PBEsol": 4.0}, "η_in_HSE06": 0.44}], "agreement_between_methods": {"about": "Each is against HSE06. The overlap is 1 − Σ|s − s′|/Σ(|s| + |s′|) over all atoms, and is 1 where their spins are the same. The counts and the mean are over the shells above that have a principal value of 5 MHz or more in HSE06, and the mean is of the changes' sizes, in the principal value whose axis lies nearest to that of HSE06's largest. DD-PBE0 has nearly HSE06's share of exact exchange in this host, so their agreement is little test.", "DD-PBE0": {"overlap_of_the_atoms'_spins": 0.99, "shells_with_the_same_sign_of_a": "6 of 6", "same_strongest_shell": true, "mean_change_in_the_largest_principal_value_percent": 3}, "r²SCAN": {"overlap_of_the_atoms'_spins": 0.85, "shells_with_the_same_sign_of_a": "6 of 6", "same_strongest_shell": true, "mean_change_in_the_largest_principal_value_percent": 34}, "PBEsol": {"overlap_of_the_atoms'_spins": 0.66, "shells_with_the_same_sign_of_a": "6 of 6", "same_strongest_shell": true, "mean_change_in_the_largest_principal_value_percent": 50}}, "host_crystal": {"space_group": "C2/m", "primitive_cell_Å": ["0.0000 3.0398 0.0000", "-1.3888 0.0000 5.6410", "6.1283 -1.5199 0.0022"], "supercell_matrix": [[-2, -2, -1], [-4, 1, 0], [1, -1, -2]], "nearest_image_Å": 12.6}, "run_times": ["a rough start in PBEsol or PBEsol+U, an HSE06 relaxation, and the couplings in HSE06 and then in the three other methods, in VASP (170 atoms): 10,184 s on 32 vCPUs (Intel Xeon)."]}